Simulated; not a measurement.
{"formula": "LaSc2Ga6", "space_group": "P6/mmm", "property": "orbital make-up of the electronic states", "method": {"name": "r²SCAN, with Löwdin's projections of the states", "program": "our DFT code", "known_error": "In our tests on 61 crystals, our DFT code and VASP agreed within 0.05 eV on a centre and 1 point on a share nine times in ten, but another choice of orbitals often changes a share by 10 to 60% of itself, and typically moves a centre by 0.1 eV, or by 0.3 for an early metal's d and 0.7 for a metal's p."}, "notes": ["Our DFT code projects the states on free atoms' orbitals, made orthogonal by Löwdin's method, and our own script averages over energy, so counts and shares are approximate.", "A shell's centre is the mean energy of the middle 80% of its filled states, over all its element's atoms, and its marks are the means around their 10% and 90% points. Its count includes its share of the bonds, so a formally empty shell has one too.", "Energies are from the Fermi level, and states are counted down to −12 eV, or −17 for La 5d, Sc 3d, Ga 4s and Ga 4p. A shell may have gaps between its marks, so its centre is a mean and needn't be a level. Weight in a distant band can pull a mark far out, and the centre too.", "Densities of states are of both spins, and are converged to about 5%, except beside narrow peaks and in dips. Those at the Fermi level are averaged over about 0.1 eV, so beside a steep edge they take in its tail.", "The rest of the states lies in shells that aren't named, such as most elements' outer s, or in no orbital, as between the atoms. Most metals' empty p shells aren't projected on, so their neighbours' counts and shares take in part of that weight.", "The d shells of La and Sc are wide enough to take in part of the neighbours' states, so their weight in the filled states and at the Fermi level can be too high.", "The f shell of La is empty in the free atom, so its count is mixed in from other states, and its weight in the filled states and at the Fermi level depends much on the projection."], "structure": {"cell": {"a": 7.228, "c": 4.078}, "sites": [["La", "1a", 0, 0, 0], ["Sc", "2c", "1/3", "2/3", 0], ["Ga", "6k", 0.3377, 0, 0.5]], "relaxed_in": "r²SCAN", "starting_structure": "a calculated one from the Alexandria database"}, "values": {"filled_shells": {"La 5d": {"electrons_per_atom": 2.3, "centre_eV": -2.29, "lower_mark_eV": -7.3, "upper_mark_eV": -0.3}, "La 4f": {"electrons_per_atom": 0.1, "centre_eV": -1.78, "lower_mark_eV": -5.1, "upper_mark_eV": -0.3}, "Sc 3d": {"electrons_per_atom": 1.7, "centre_eV": -1.34, "lower_mark_eV": -5.4, "upper_mark_eV": -0.2}, "Ga 4s": {"electrons_per_atom": 1.0, "centre_eV": -7.16, "lower_mark_eV": -9.4, "upper_mark_eV": -3.4}, "Ga 4p": {"electrons_per_atom": 2.4, "centre_eV": -2.92, "lower_mark_eV": -7.6, "upper_mark_eV": -0.7}}, "states_at_the_fermi_level_per_eV_per_atom": 0.42, "mean_states_per_eV_per_atom_in_ranges_from_the_fermi_level": {"−1.5 to 0 eV": 0.57, "−0.3 to 0 eV": 0.42, "0 to 0.3 eV": 0.44, "0 to 1.5 eV": 0.41}, "shares_at_the_fermi_level_percent": {"Sc 3d": 48, "Ga 4p": 27, "La 5d": 19, "Ga 4s": 2, "La 4f": 2, "the rest": 3}, "states_at_the_fermi_level_per_eV_per_atom_of_its_element": {"La 5d": 0.71, "La 4f": 0.062, "Sc 3d": 0.91, "Ga 4s": 0.014, "Ga 4p": 0.17}}, "ground_state": {"method": "r²SCAN", "program": "our DFT code", "energy_above_hull_meV_per_atom": 79, "magnetic_order": "none"}, "notes_on_the_results": {"notes": ["Within 1.5 eV of the Fermi level the density of states, per eV and atom and averaged over about 0.1 eV, is highest (0.95) at +1.45 eV. Within 1.5 eV of the Fermi level it is lowest (0.14) at +1.00 eV."]}, "run_times": {"this_property": ["Our DFT code, r²SCAN single point with density of states (9 atoms, 324 k-points, 1,936-point k-mesh for the density of states): 9 s on 16 vCPUs (AMD EPYC)."]}}